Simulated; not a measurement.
{"formula": "Hf6RuAs2", "space_group": "P-62m", "property": "Bader charges", "method": {"name": "r²SCAN, with Bader's analysis of the density", "program": "our DFT code", "known_error": "In our tests on over 100 crystals, our DFT code's and VASP's mean charges of an element differed by 0.01 e in the median, and by about 0.3 e at most, in perchlorates, where our DFT code's match a calculation with all the electrons."}, "notes": ["A Bader charge is not an oxidation state: in a salt it's usually smaller, and in an alloy it also counts how the atoms share the space.", "Our own script averages the atoms' charges, and gives any maximum of the density on a bond between two like atoms of a non-metal or metalloid to those atoms.", "Electrons between the atoms, as in an electride, count as an atom's unless the density has a maximum there.", "The values leave out spin–orbit coupling."], "structure": {"cell": {"a": 7.52, "c": 3.532}, "sites": [["Hf", "3f", 0.4101, 0, 0], ["Hf", "3g", 0.7443, 0, 0.5], ["Ru", "1a", 0, 0, 0], ["As", "2d", "1/3", "2/3", 0.5]], "relaxed_in": "r²SCAN", "starting_structure": "a calculated one from the Alexandria database"}, "values": {"mean_charges_e": {"Hf": 1.03, "Ru": -2.42, "As": -1.87}, "mean_basin_volumes_Å3": {"Hf": 16.7, "Ru": 24.1, "As": 24.3}}, "ground_state": {"method": "r²SCAN", "program": "our DFT code", "energy_above_hull_meV_per_atom": 86, "magnetic_order": "none"}, "run_times": {"this_property": ["Our DFT code, r²SCAN single point with Bader charges (9 atoms, 686 k-points): 94 s on 4 vCPUs (Intel Xeon)."]}}